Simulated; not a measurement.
{"formula": "FeCoPt2", "space_group": "P4/mmm", "property": "magnetic moments under pressure", "method": {"name": "r²SCAN, from cells of slightly less and more volume with the shape and atoms relaxed, at 0 K", "program": "dft", "known_error": "In our tests of r²SCAN on three strongly magnetic metals, the net moment's fall with pressure was within 12% of the measured one in two of them, but three times too small in YFe₂, and in 29 crystals whose d ln m/d ln V was 1 or more, another meta-GGA found no magnetic order in half, and typically differed by a factor of two in the rest."}, "notes": ["The values leave out spin–orbit coupling.", "The remaining notes are on the crystal's structure and ground state.", "r²SCAN can give a metal moments that are too large, or that the real one lacks, and can choose the wrong order."], "caution": "The crystal's structure or ground state is in some doubt; see the notes after the results.", "structure": {"cell": {"a": 3.831, "c": 3.721}, "sites": [["Fe", "1a", 0, 0, 0], ["Co", "1c", 0.5, 0.5, 0], ["Pt", "2e", 0, 0.5, 0.5]], "relaxed_in": "r²SCAN", "starting_structure": "a calculated one from the Open Quantum Materials Database"}, "values": {"log_moment_slope_with_log_volume": 0.42, "hydrostatic_bulk_modulus_GPa": 221}, "ground_state": {"method": "r²SCAN", "program": "dft", "energy_above_hull_meV_per_atom": 0, "magnetic_order": "ferromagnetic"}, "notes_on_the_results": {"notes": ["With 2% less and more volume (steps of 0.02 in ln V), and the shape and atoms relaxed, in the same magnetic order, the pressure changes by +4.64 and −4.20 GPa, which is a bulk modulus of 221 GPa. Each 1% of volume changes a by 0.33% and c by 0.33%.", "The integral of the spin density's size, which is 1.66 μB per atom, changes by −0.85% when squeezed and by +0.82% when stretched, so d ln m/d ln V is 0.42. The net moment changes by −0.049 and +0.047 μB per formula unit.", "The remaining notes are on the crystal's structure and ground state.", "Only estimates put some other structures of this formula higher, so one may still be lower. They rest partly on a stored DFT result in the DFT code's r²SCAN+rVV10, shifted by a fit to the scale of the DFT code's r²SCAN, and partly on a structure that a learned potential relaxed, and DFT didn't."]}, "run_times": {"this_property": ["r²SCAN relaxation in a fixed cell, 7 runs (4 atoms, 3,744 k-points, spin-polarised, 1 step): 8 to 15 s each on 16 vCPUs (AMD EPYC), summing to 85 s."]}}